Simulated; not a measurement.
{"formula": "Sr2Pt3GaGe4", "space_group": "P-4m2", "property": "Bader charges", "method": {"name": "r²SCAN, with Bader's analysis of the density", "program": "our DFT code", "known_error": "In our tests on over 100 crystals, our DFT code's and VASP's mean charges of an element differed by 0.01 e in the median, and by about 0.3 e at most, in perchlorates, where our DFT code's match a calculation with all the electrons."}, "notes": ["Sites are numbered by element in the order of the structure's list, and are given only where an element's atoms differ by 0.05 e or more.", "A Bader charge is not an oxidation state: in a salt it's usually smaller, and in an alloy it also counts how the atoms share the space.", "Our own script averages the atoms' charges, and gives any maximum of the density on a bond between two like atoms of a non-metal or metalloid to those atoms.", "Electrons between the atoms, as in an electride, count as an atom's unless the density has a maximum there.", "The values leave out spin–orbit coupling."], "values": {"mean_charges_e": {"Sr": 1.41, "Pt": -1.16, "Ga": 0.17, "Ge": 0.12}, "charges_of_unlike_sites_e": {"Pt1": -1.04, "Pt2": -1.22, "Ge1": 0.37, "Ge2": 0.35, "Ge3": -0.11}, "mean_basin_volumes_Å3": {"Sr": 17.8, "Pt": 24.9, "Ga": 17.4, "Ge": 17.8}}, "structure": {"cell": {"a": 4.385, "c": 10.348}, "sites": [["Sr", "2g", 0, 0.5, 0.2518], ["Pt", "1a", 0, 0, 0], ["Pt", "2g", 0, 0.5, 0.6198], ["Ga", "1b", 0.5, 0.5, 0], ["Ge", "1c", 0.5, 0.5, 0.5], ["Ge", "1d", 0, 0, 0.5], ["Ge", "2g", 0, 0.5, 0.8627]], "relaxed_in": "r²SCAN", "starting_structure": "a calculated one from the Alexandria database"}, "ground_state": {"method": "r²SCAN", "program": "our DFT code", "energy_above_hull_meV_per_atom": 25, "magnetic_order": "none"}, "run_times": {"this_property": ["Our DFT code, r²SCAN single point with Bader charges (10 atoms, 432 k-points): 40 s on 4 vCPUs (AMD EPYC)."]}}